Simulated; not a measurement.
{"reaction": "ZrCl3(OAc) → ZrCl3 + OAc", "what": "Loss of OAc from (acetato)trichlorozirconium as a radical, in the gas", "ligands": {"OAc": "acetato"}, "about": "Each species is calculated as one uncharged molecule in vacuum, in its lowest form found, whatever its form in a real solid, liquid or vapour. Molecules are chosen to fill series, and some have never been made.", "series": ["Loss of OAc from MCl3(OAc) as a radical, in the gas", "Loss of X from ZrCl3X as a radical, in the gas"], "method": {"program": "The DFT code, in Gaussian basis sets, with all electrons and scalar relativity (X2C).", "structures": "Shapes, conformers and spins were searched with the learned potential OrbMol-v2. The lowest few of each spin were then relaxed in PBE0-D3(BJ), which also gave the harmonic vibrations. That used x2c-TZVPPall on C and H, and the energies' basis on other atoms.", "energies": "Single points on those structures, each with a search for lower electronic states, in x2c-TZVPPall (quadruple zeta from K on) with added diffuse functions, and with no counterpoise correction. Open shells are unrestricted, and so is a singlet where that lowers it. Each species has the spin that is lowest in ωB97M-V, which is the main method. ωB97M(2) is a double hybrid. Its second-order term can fail badly for a partly filled d shell, above all in the first row.", "CCSD(T)": "On restricted Hartree–Fock orbitals, in x2c-TZVPPall, plus MP2's change on going to x2c-QZVPPall with added diffuse functions. Hf to Hg instead have cc-pwCVTZ-PP and cc-pwCVQZ-PP, with core potentials. The valence is correlated, with any shells just under it, and the rest is frozen. It isn't extrapolated to a complete basis. Where CCSD(T)'s reference wasn't Hartree–Fock's lowest determinant, both runs of MP2 kept that reference, by maximum overlap. ", "thermal_terms": "An ideal gas at 1 bar, of rigid rotors with PBE0-D3(BJ)'s unscaled harmonic vibrations. The entropy of modes under about 100 cm⁻¹ is damped by Grimme's formula. Only one conformer counts, so entropies and free energies of floppy molecules are rough. All the methods share these terms, and the spin–orbit shift.", "charges_and_bond_orders": "Intrinsic charges and spin populations come from the DFT code's own form of intrinsic atomic orbitals, and bond orders are Wiberg–Mayer indices in similar orbitals.", "spin_orbit_coupling": "Its shift is that of self-consistent two-component PBE0, in a triple-zeta basis with spin–orbit core potentials on heavy atoms. A light degenerate radical has its first-order lowering instead, and a free F, Cl or Br atom has its hydride's shift plus that lowering (an atom's from the DFT code's built-in PBE atom)."}, "check_against_measurements": "This reaction counts as unchecked, as the check had too few cases like it. On 30 measured transition metals' bond enthalpies (nearly all to F, Cl or methyl, and none of them to Zr or Hf), ωB97M-V is off by a mean of 18 kJ/mol (4.8%), and passes the marks that were set beforehand.", "check_of_the_search": "Of 139 random reactions that were searched again, with 2.5 times the effort and other random starts, 0 of 263 species and 2 of 32 saddles came out over 4 kJ/mol lower. The largest fall in a barrier was 41 kJ/mol (13%). The reaction enthalpies moved by a mean of 0.1 kJ/mol (0.04%). That leaves out 1 whose repeat hadn't ended.", "doubts": ["Some of these results are doubtful; see the notes after them."], "products_less_reactants": {"enthalpy_at_298_K_kJ_per_mol": {"ωB97M-V": 519.7, "PBE0-D3(BJ)": 494.7, "r²SCAN-D4": 485.9, "ωB97M(2)": 518.3, "CCSD(T)": 521.6}, "agreement": "The 5 values agree on its sign. They span 36 kJ/mol, or 7% of ωB97M-V's.", "its_parts_kJ_per_mol": {"ωB97M-V electronic energy": 530.2, "spin–orbit shift": -0.2, "PBE0-D3(BJ) zero-point energy": -10.8, "heating to 298 K": 0.5}, "PBE0-D3(BJ)_entropy_at_298_K_J_per_mol_K": 174, "ωB97M-V_Gibbs_energy_at_1_bar_kJ_per_mol": {"298 K": 468, "500 K": 432, "700 K": 396}, "D3(BJ)_dispersion's_part_of_PBE0's_value_kJ_per_mol": 11.5}, "the_broken_bond_in_PBE0-D3(BJ)": {"ligand": "OAc", "binds": "by 2 of its 2 possible donor atoms", "distances_Å": {"Zr–O": [2.152, 2.202]}, "sum_of_those_bonds'_orders": 0.9, "ligand's_intrinsic_charge_e": -0.4, "ligand's_Bader_charge_e": -0.66, "electronic_energy_to_part_the_unrelaxed_fragments_kJ_per_mol": 549, "their_relaxation_afterwards_kJ_per_mol": {"the rest": -36, "the ligand": -8}}, "ceilings_on_the_rate": {"method": "A rough ceiling, as no path was searched: the equilibrium constant, times the rate at which the two products would rejoin if every collision of hard spheres 5 Å across did so, and at most kT/h. A barrier to rejoining, a change of spin or the need to line up makes the real rate lower, perhaps by powers of ten. It's the forward rate alone, in the high-pressure limit, so a small molecule at a reactor's pressure can be far slower, and a surface far faster. The rates aren't checked against measurements, and an error of 10 kJ/mol changes one 8-fold at 300 °C. The methods share their entropies, whose error can be tenfold too, and isn't in the spread.", "200 °C": {"log10_of_the_rate_per_s": {"ωB97M-V": -38.4, "PBE0-D3(BJ)": -35.7, "r²SCAN-D4": -34.7, "ωB97M(2)": -38.3, "CCSD(T)": -38.6}, "spread_across_methods_in_powers_of_ten": 3.9, "in_ωB97M-V": {"set_by": "the products' parting", "ΔH_kJ_per_mol": 518, "log10_of_the_prefactor_of_exp(−ΔH/RT)_per_s": 18.8}}, "300 °C": {"log10_of_the_rate_per_s": {"ωB97M-V": -28.4, "PBE0-D3(BJ)": -26.1, "r²SCAN-D4": -25.3, "ωB97M(2)": -28.3, "CCSD(T)": -28.6}, "spread_across_methods_in_powers_of_ten": 3.3, "in_ωB97M-V": {"set_by": "the products' parting", "ΔH_kJ_per_mol": 517, "log10_of_the_prefactor_of_exp(−ΔH/RT)_per_s": 18.7}}, "400 °C": {"log10_of_the_rate_per_s": {"ωB97M-V": -21.4, "PBE0-D3(BJ)": -19.5, "r²SCAN-D4": -18.8, "ωB97M(2)": -21.3, "CCSD(T)": -21.6}, "spread_across_methods_in_powers_of_ten": 2.8, "in_ωB97M-V": {"set_by": "the products' parting", "ΔH_kJ_per_mol": 515, "log10_of_the_prefactor_of_exp(−ΔH/RT)_per_s": 18.6}}}, "species": [{"species": "ZrCl3(OAc)", "name": "(acetato)trichlorozirconium", "formula": "C2H3Cl3O2Zr", "spin": "singlet", "starts_relaxed": {"by the learned potential": 24, "by DFT, until clearly higher": 1}, "in_PBE0-D3(BJ)": {"bonds_to_the_centre": [{"ligand": "Cl", "count": 2, "distances_Å": {"Zr–Cl": 2.326}, "bond_order": 1.05, "relaxed_force_constant_N_per_m": 231, "ligand's_intrinsic_charge_e": -0.33}, {"ligand": "Cl", "count": 1, "distances_Å": {"Zr–Cl": 2.34}, "bond_order": 1.01, "relaxed_force_constant_N_per_m": 228, "ligand's_intrinsic_charge_e": -0.35}, {"ligand": "OAc", "count": 1, "binds": "by 2 of its 2 possible donor atoms", "distances_Å": {"Zr–O": [2.152, 2.202]}, "sum_of_those_bonds'_orders": 0.9, "ligand's_intrinsic_charge_e": -0.4}], "angles_degrees": {"Cl–Zr–Cl": [103, 113], "Cl–Zr–O": [88, 94, 95, 119, 122, 147], "O–Zr–O": [60]}, "centre's_charge_e": {"intrinsic": 1.42, "Bader": 2.48}, "dipole_moment_D": 4.51, "highest_filled_level_eV": -9.08, "orbital_gap_eV": 6.66, "zero_point_energy_kJ_per_mol": 144.4, "entropy_at_298_K_J_per_mol_K": 453, "strongest_harmonic_infrared_bands_[cm⁻¹,km/mol]": [[396, 211], [423, 132], [732, 127], [1523, 316], [1574, 254]], "atoms_Å": "Zr 0.000 0.000 0.000; Cl 1.255 -1.637 -1.074; Cl 1.277 1.407 1.345; Cl -1.257 -1.216 1.555; O -0.007 1.385 -1.712; C -1.270 1.365 -1.747; C -2.045 2.113 -2.764; O -1.859 0.645 -0.871; H -2.961 2.502 -2.324; H -1.441 2.906 -3.196; H -2.327 1.412 -3.554"}}, {"species": "ZrCl3", "name": "zirconium trichloride", "formula": "Cl3Zr", "spin": "doublet", "⟨S²⟩_in_ωB97M-V": 0.751, "starts_relaxed": {"by the learned potential": 16, "by DFT, until clearly higher": 5}, "in_PBE0-D3(BJ)": {"bonds_to_the_centre": [{"ligand": "Cl", "count": 3, "distances_Å": {"Zr–Cl": 2.327}, "bond_order": 1.03, "relaxed_force_constant_N_per_m": 235, "ligand's_intrinsic_charge_e": -0.36}], "angles_degrees": {"Cl–Zr–Cl": [120]}, "centre's_charge_e": {"intrinsic": 1.07, "Bader": 1.92}, "centre's_intrinsic_spin_population": 1.05, "dipole_moment_D": 0.0, "highest_filled_level_eV": -6.25, "orbital_gap_eV": 3.61, "zero_point_energy_kJ_per_mol": 8.6, "entropy_at_298_K_J_per_mol_K": 342, "strongest_harmonic_infrared_bands_[cm⁻¹,km/mol]": [[423, 245]], "atoms_Å": "Zr 0.000 0.000 0.000; Cl 0.529 -2.262 0.126; Cl -2.108 0.664 -0.728; Cl 1.581 1.598 0.600"}}, {"species": "OAc", "name": "the neutral radical of the acetato ligand", "formula": "C2H3O2", "smiles": "CC([O])=O", "spin": "doublet", "⟨S²⟩_in_ωB97M-V": 0.757}], "notes_on_the_results": {"doubts": ["The DFT code warned of OAc in CCSD(T) (other roots, reference not lowest), so that method's value is less sure."]}, "run_times": ["search over shapes, conformers and spins, with the learned potential OrbMol-v2, 3 runs (4 to 11 atoms): 11 to 44 s each on 4 vCPUs (AMD EPYC).", "PBE0-D3(BJ) relaxations and vibrations, in the DFT code (11 atoms): 177 s on 8 vCPUs (AMD EPYC).", "single points in four functionals, with PBE0's charges and bond orders, in the DFT code (11 atoms): 119 s on 8 vCPUs (AMD EPYC).", "PBE0-D3(BJ) relaxations and vibrations, in the DFT code, 2 runs (4 to 7 atoms): 73 to 356 s each on 4 vCPUs (AMD EPYC).", "single points in four functionals, with PBE0's charges and bond orders, in the DFT code, 2 runs (4 to 7 atoms): 21 to 59 s each on 4 vCPUs (AMD EPYC).", "PBE0 single points without and with spin–orbit coupling, in the DFT code, 3 runs (4 to 11 atoms): 17 to 30 s each on 4 vCPUs (AMD EPYC).", "CCSD(T) in a triple-zeta basis, and MP2 in a quadruple-zeta one, in the DFT code (11 atoms): 256 s on 16 vCPUs (AMD EPYC).", "CCSD(T) in a triple-zeta basis, and MP2 in a quadruple-zeta one, in the DFT code, 3 runs (4 to 7 atoms): 58 to 82 s each on 8 vCPUs (AMD EPYC, Intel Xeon).", "PBE0-D3(BJ) single points of the two unrelaxed fragments, in the DFT code (4 atoms): 13 s on 4 vCPUs (AMD EPYC)."]}